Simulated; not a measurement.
{"formula": "ZnSb", "space_group": "Pbca", "property": "point defect", "of": {"defect": "Se on Sb's site"}, "method": {"name": "HSE06 supercell at one k-point, with the atoms held where r²SCAN left them after a search in PBEsol, and corrected for its size", "program": "VASP 6.6.1, with our DFT code for the band gap and the permittivities, our DFT code for the step to the valence-band top, and pydefect 0.10.1 for the correction", "known_error": "Twenty donors' levels were 0.13 eV from measured ones on average, but the eight deeper than 0.1 eV were 0.3 off and the worst 1.2. Any check of this hybrid's levels against measurement, here or in the notes, used r²SCAN's step from the supercell's highest filled level to the valence-band top. None was repeated with the hybrid's own step, which is used here. That step is calculated in our DFT code, and is taken to be the same in VASP."}, "notes": ["Charges from +1 to −3 were calculated, in a supercell of 48 atoms whose images lie 9.9 Å apart. There, at one mean-value k-point, away from Γ, VASP relaxed 20 defect structures with PBEsol, and then, with r²SCAN, the best at each charge that the defect held. A relaxation stops, often at its first step in the second functional, once it is predicted to gain under 4 meV more in the first or 8 meV in the second, and that gain is counted. One that runs out of steps may have up to 50 meV left. The size correction (after Kumagai and Oba) uses a static permittivity of 24 to 30 by axis.", "Only the nearest neighbours are listed, so longer bonds may be left out."], "caution": "Some of these results are doubtful; see the notes after them.", "values": {"host_band_gap_eV": 0.62, "stable_charges": [1, -1, -3], "further_charges_may_be_stable": true, "transition_levels": [{"charges": "+1/-1", "above_valence_band_eV": 0.26, "below_conduction_band_eV": 0.36}, {"charges": "-1/-3", "above_valence_band_eV": 0.62, "below_conduction_band_eV": 0.0}]}, "structure": {"cell": {"a": 6.218, "b": 7.732, "c": 8.136}, "sites": [["Zn", "8c", 0.0366, 0.1041, 0.1267], ["Sb", "8c", 0.1416, 0.5832, 0.8913]], "relaxed_in": "r²SCAN", "starting_structure": "a measured one from the Crystallography Open Database"}, "ground_state": {"method": "r²SCAN", "program": "our DFT code", "energy_above_hull_meV_per_atom": 1, "magnetic_order": "none"}, "notes_on_the_results": {"notes": ["VASP then ran HSE06 on four of the defect's structures and on the perfect cell, with the atoms held. Those are the states that were stable in r²SCAN or might become so, and the hybrid hasn't tested any other charge. The valence-band top is the perfect cell's highest level, moved by HSE06's own step from its k-point to the true top, and the gap of 0.6 eV is HSE06's by our DFT code. These values leave out spin–orbit coupling, which narrows the ground state's gap by 0.02 eV. The step from the perfect cell's highest filled level to the valence-band top is 0.29 eV, by two HSE06 runs in our DFT code on r²SCAN's structures: the perfect supercell at its one k-point, and the crystal's own cell on a k-mesh. Having only one k-point shifts that level, usually downwards through the exact exchange, and counting the step from it cancels that error.", "As the Fermi level rises through the gap, the defect's charge goes from +1 to −1, then −3. (+1/−1) lies 0.26 eV above the valence-band top and 0.36 eV below the conduction-band bottom. It takes more than one electron at once (negative U), and there the charge 0 lies 0.25 eV higher by a hydrogen-like estimate. (−1/−3) lies 0.62 eV above the valence-band top and 0.00 eV below the conduction-band bottom. It takes more than one electron at once, but there the charge −2 lies 0.08 eV higher, so near that a negative U isn't shown.", "Counting from the valence-band top, the study from r²SCAN's energies, in the same gap, has (+1/−1) at 0.22 eV; (−1/−3) at 0.52 eV.", "At a charge of +1, it has 4 Zn at 2.60 to 3.07 Å and 1 Sb at 2.68 Å, where Sb had 4 Zn at 2.66 to 2.85 Å and 1 Sb at 2.81 Å. At a charge of −1, it has 4 Zn at 2.52 to 2.77 Å, where Sb had 4 Zn at 2.66 to 2.85 Å and 1 Sb at 2.81 Å (of which 1 Zn is now 3.08 Å away and 1 Sb is now 3.59 Å away), and lies 0.4 Å off the site, and 2 Zn atoms have moved 0.6 to 0.8 Å towards the defect's site. At a charge of −3, it has 4 Zn at 2.46 to 2.63 Å, where Sb had 4 Zn at 2.66 to 2.85 Å and 1 Sb at 2.81 Å (of which 1 Zn is now 3.78 Å away and 1 Sb is now 3.61 Å away), and lies 0.6 Å off the site, and one Zn atom has moved 1.3 Å off its site.", "That near the conduction-band bottom, and at so high a charge, (−1/−3) may not lie in the gap at all, given the error of the correction for the cell's size.", "Another form of this crystal is 2 meV per atom lower, so this one may be unstable to a distortion that this supercell can't hold.", "The remaining notes are on the crystal's structure and ground state.", "In r²SCAN, a gap as narrow as this crystal's is often half the real one, or less."]}, "run_times": {"this_property": ["Our DFT code, r²SCAN single point (16 atoms, 24 k-points): 13 s on 4 vCPUs (AMD EPYC).", "Our DFT code, HSE06 single point with band energies (16 atoms, 54 k-points, bands at 8 k-points): 8.9 min on 16 vCPUs (AMD EPYC).", "Our DFT code, r²SCAN single point with band energies (16 atoms, 54 k-points, bands at 4 k-points): 18 s on 4 vCPUs (AMD EPYC).", "Our DFT code, r²SCAN DFPT Γ-point phonons, permittivity and Born charges with their ground state (16 atoms, 96 k-points, 8×8×8 k-mesh for the density and further k-points of its own for the field's response): 6.2 min on 16 vCPUs (AMD EPYC).", "pydefect, finite-size charge corrections, 25 runs: 2 s each on 4 vCPUs, summing to 50 s.", "Our DFT code, HSE06 single point of the perfect supercell for the step to the valence-band top (48 atoms, 1 k-point): 8 s on 16 vCPUs (Intel Xeon).", "Our DFT code, HSE06 single point with band edges for the step to the valence-band top (16 atoms, 48 k-points): 15 s on 16 vCPUs (Intel Xeon).", "Its runs, timed or not, include those on the perfect crystal, and the semilocal search for the defect's structures."]}}